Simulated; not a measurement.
{"material": "amorphous Ta₆₃Hf₂₇Ba₁₀ oxide", "family": "optical oxide films and glasses", "design": {"base": "Ta", "second": "Hf", "second_percent": 27, "third": "Ba", "third_percent": 10, "fourth": null, "fourth_percent": 0}, "nominal_atomic_percent": {"Ba": 3.11, "Hf": 8.4, "O": 68.9, "Ta": 19.6}, "method": "One cell of this glass, which learned potentials quenched from the melt and DFT then relaxed. One cell's values scatter about the glass's. Springs kept the hot anions from pairing. So fast a quench leaves more disorder than a real glass has, and the composition may really crystallise or unmix. VASP then calculated the cells in r²SCAN+rVV10 at one k-point, without spin. A cell counts as relaxed if no force is over 0.15 eV/Å. A learned potential proposes how the ions follow a strain or a field, and directions in which it slides are pinned. That can leave one cell's modulus a fifth too high. The moduli are Voigt's averages, an upper bound. Neighbours are counted within 1.32 times the cation's usual distance to its three nearest anions, and their means are over the cations. The mean bond length averages each kind of bond's median. The formation energy is from the elements' crystals and molecules, whose runs had their own cutoff and k-meshes, with no correction. The electrons' responses are plain r²SCAN's. The spectrum is of independent electrons on a finer mesh, with the empty bands raised by HSE06's shift. Tauc's line is fitted where α is 30,000 to 200,000 per cm, and no gap is given where it ends well below the cells' lowest transitions. The index is at 633 nm, from ε∞ in a finite field, with that spectrum's dispersion.", "check_against_measurements": {"summary": "Against measurements on dense films and bulk glasses of oxides and oxynitrides, this method's mean error, and its root-mean-square error in a change, were: density 1% low and 5% (45 cases); Young's modulus 18% low and 21% (29 cases); index 1% high and 3% (34 cases); dielectric constant κ 3% low and 37% (76 cases); Tauc gap 13% low and 23% (31 cases, and 1 with no value). Over amorphous materials of all sorts, they were 1% high and 2% for 50 bond lengths, and 1% high and 13% for 53 coordination numbers. No formation energy or thermal conductivity was compared.", "properties": {"density": {"bar": "met", "least_change_taken_as_resolved": "12%"}, "Young's modulus": {"bar": "missed, with an error in a change of 21% (23% among films), against a bar of 11% and 64% for predicting no change", "least_change_taken_as_resolved": "26%"}, "refractive index": {"bar": "missed, with an error in a change of 4.1% among films, against a bar of 3.5% and 19% for predicting no change", "least_change_taken_as_resolved": "7%"}, "dielectric constant κ": {"bar": "missed, with an error in a change of 37% (45% among films), against a bar of 15% and 90% for predicting no change", "least_change_taken_as_resolved": "57%"}, "Tauc gap": {"bar": "missed, with an error in a change of 23%, against a bar of 9% and 39% for predicting no change", "least_change_taken_as_resolved": "26%"}, "mean bond length": {"bar": "missed, with an error in a change of 2.7% among films, against a bar of 2% and 22% for predicting no change", "least_change_taken_as_resolved": "4%"}, "mean coordination number": {"bar": "missed, with an error in a change of 13% (15% among films), against a bar of 10% and 69% for predicting no change", "least_change_taken_as_resolved": "17%"}}}, "atoms_in_the_cell": {"Ba": 3, "Hf": 9, "O": 71, "Ta": 20}, "density_g_per_cm3": 7.75, "youngs_modulus_gpa": 95.298, "mean_coordination": 6.188, "mean_bond_length_angstrom": 2.145, "formation_energy_ev_per_atom": -3.259, "static_dielectric_constant": 18.071, "refractive_index": 2.051, "tauc_gap_ev": 4.951, "bulk_modulus_gpa": 77.673, "shear_modulus_gpa": 36.78, "electronic_dielectric_constant": 4.059, "hse06_gap_between_levels_at_gamma_ev": 4.958, "failures": [], "structure_from_the_learned_potential": {"cubic_cell_side_angstrom": 11.406, "positions_angstrom": {"Ba": [[7.059, 2.632, 10.263], [11.314, 10.699, 9.115], [10.314, 3.75, 7.864]], "Hf": [[2.704, 2.883, 8.354], [5.778, 9.774, 4.408], [3.255, 1.039, 2.86], [3.239, 8.638, 10.246], [1.804, 6.007, 5.426], [8.395, 5.797, 2.091], [3.129, 4.295, 3.211], [1.524, 2.203, 5.382], [0.896, 6.899, 8.593]], "O": [[2.19, 9.047, 3.576], [3.912, 5.631, 4.804], [2.769, 4.192, 10.026], [2.263, 8.699, 0.604], [0.204, 7.136, 4.997], [2.546, 1.381, 0.899], [8.653, 1.268, 8.479], [11.245, 0.468, 0.074], [10.379, 1.614, 2.595], [5.15, 4.921, 2.727], [4.592, 2.575, 3.006], [0.413, 5.307, 9.86], [6.78, 10.544, 8.602], [5.04, 0.732, 0.268], [7.529, 8.341, 10.585], [1.807, 1.692, 9.73], [0.016, 7.996, 10.15], [1.897, 2.6, 3.111], [6.776, 3.881, 7.841], [6.716, 6.887, 1.205], [0.462, 3.26, 0.644], [9.72, 9.131, 0.504], [9.146, 10.024, 7.402], [2.628, 0.588, 4.692], [7.061, 10.525, 5.582], [2.992, 4.668, 1.206], [4.278, 9.849, 5.71], [0.074, 0.761, 4.868], [6.299, 1.399, 6.904], [5.286, 4.691, 11.017], [5.875, 7.797, 4.373], [2.82, 7.446, 6.381], [8.92, 8.014, 5.165], [5.807, 3.631, 5.047], [9.578, 6.204, 0.439], [9.032, 6.08, 7.222], [10.917, 8.009, 7.58], [1.899, 8.918, 8.588], [4.333, 1.897, 9.246], [5.807, 6.589, 9.083], [8.245, 4.929, 9.581], [1.068, 2.375, 7.314], [3.597, 2.352, 6.563], [1.916, 6.047, 3.278], [4.474, 8.904, 8.312], [1.313, 11.397, 2.564], [6.92, 1.525, 2.248], [10.88, 3.214, 5.201], [9.978, 5.857, 3.276], [4.054, 6.846, 11.095], [1.536, 10.101, 6.206], [7.591, 10.779, 0.405], [7.553, 7.899, 8.027], [10.848, 9.631, 4.132], [2.894, 10.662, 10.145], [5.126, 9.246, 10.741], [8.683, 7.86, 2.446], [0.071, 8.027, 2.233], [6.274, 5.987, 6.473], [1.081, 6.384, 0.767], [7.392, 4.043, 1.541], [4.015, 7.249, 2.162], [0.948, 5.485, 7.18], [2.866, 6.72, 9.106], [7.299, 5.277, 3.782], [4.839, 11.12, 2.995], [9.008, 0.998, 5.82], [2.088, 4.07, 5.055], [8.188, 2.834, 4.005], [6.691, 9.65, 2.382], [4.267, 4.357, 7.969]], "Ta": [[7.416, 5.743, 8.181], [10.833, 7.541, 0.422], [1.03, 10.518, 4.368], [5.056, 6.02, 1.092], [6.203, 0.003, 1.537], [2.158, 7.73, 2.244], [9.184, 8.133, 6.996], [6.227, 8.916, 9.224], [1.441, 4.675, 11.379], [10.289, 7.658, 3.83], [9.824, 1.949, 4.424], [7.885, 8.889, 0.925], [4.295, 5.501, 9.539], [0.472, 1.41, 1.424], [7.896, 0.164, 7.186], [6.565, 3.321, 3.095], [5.761, 6.001, 4.744], [3.324, 0.951, 10.582], [3.052, 9.141, 6.936], [5.423, 2.997, 6.746]]}}, "structure_relaxed_by_dft": {"cubic_cell_side_angstrom": 11.322, "positions_angstrom": {"Ba": [[7.097, 2.613, 10.295], [0.038, 10.989, 8.661], [9.876, 3.505, 7.458]], "Hf": [[2.26, 3.343, 8.056], [5.703, 9.673, 4.325], [3.204, 1.006, 2.657], [3.265, 8.765, 10.271], [1.818, 5.902, 5.432], [8.312, 5.659, 2.1], [3.108, 4.252, 3.211], [1.507, 2.114, 5.242], [0.938, 6.86, 8.515]], "O": [[2.195, 8.89, 3.623], [3.837, 5.774, 4.873], [2.838, 4.165, 10.002], [2.246, 8.725, 0.658], [0.096, 6.841, 5.106], [2.473, 1.419, 0.726], [8.578, 1.277, 8.409], [11.132, 0.488, 11.163], [10.234, 1.498, 2.422], [5.096, 4.894, 2.844], [4.534, 2.525, 2.995], [0.452, 5.179, 9.775], [6.77, 10.428, 8.498], [4.975, 0.934, 0.266], [7.456, 8.182, 10.58], [1.83, 1.898, 9.435], [11.296, 7.782, 10.052], [1.878, 2.561, 3.054], [6.633, 3.907, 7.854], [6.686, 6.775, 1.296], [0.412, 3.234, 0.661], [9.68, 9.033, 0.555], [9.124, 9.977, 7.268], [2.642, 0.528, 4.544], [6.977, 10.502, 5.476], [3.057, 4.678, 1.207], [4.214, 9.529, 5.665], [0.048, 0.682, 4.738], [6.218, 1.36, 6.852], [5.279, 4.681, 10.911], [5.94, 7.714, 4.292], [2.419, 7.373, 6.685], [8.821, 7.92, 5.141], [5.611, 3.597, 5.165], [9.512, 6.055, 0.456], [9.049, 6.036, 7.209], [10.969, 8.002, 7.471], [1.879, 8.984, 8.684], [4.566, 2.127, 9.039], [5.792, 6.61, 8.998], [8.225, 4.86, 9.541], [0.789, 2.288, 7.118], [3.351, 2.359, 6.628], [1.862, 5.946, 3.292], [4.443, 8.799, 8.325], [1.284, 11.25, 2.445], [6.813, 1.417, 2.294], [10.828, 3.183, 4.894], [9.907, 5.688, 3.262], [4.273, 6.979, 11.04], [1.548, 10.133, 6.215], [7.572, 10.677, 0.407], [7.631, 7.876, 8.071], [10.832, 9.429, 4.179], [3.118, 10.822, 9.874], [5.18, 9.408, 10.751], [8.647, 7.732, 2.485], [0.076, 7.877, 2.269], [6.349, 6.018, 6.453], [1.139, 6.344, 0.749], [7.241, 3.94, 1.571], [3.981, 7.172, 2.193], [1.241, 5.113, 7.323], [2.792, 6.762, 9.308], [7.263, 5.134, 3.831], [4.707, 10.934, 2.857], [9.013, 1.062, 5.83], [2.141, 3.986, 5.046], [8.067, 2.712, 4.039], [6.65, 9.552, 2.376], [4.086, 4.55, 7.822]], "Ta": [[7.403, 5.748, 8.176], [10.731, 7.428, 0.435], [1.079, 10.387, 4.3], [5.013, 5.923, 1.108], [6.103, 11.288, 1.438], [2.143, 7.619, 2.234], [9.2, 8.074, 6.951], [6.205, 8.838, 9.217], [1.44, 4.616, 11.285], [10.204, 7.487, 3.843], [9.761, 1.854, 4.264], [7.842, 8.783, 0.977], [4.263, 5.53, 9.484], [0.44, 1.338, 1.257], [7.824, 0.158, 7.093], [6.45, 3.238, 3.177], [5.729, 5.942, 4.756], [3.415, 1.243, 10.272], [2.975, 9.092, 6.998], [5.239, 2.917, 6.917]]}}, "run_times": ["melt and quench on the learned potential PET-MAD-S 1.6 (with VASP's single points, to correct its pressure), 6 runs (100 to 103 atoms): 7,347 to 13,250 s each on 4 vCPUs (AMD EPYC).", "r²SCAN+rVV10 relaxation in VASP, 6 runs (100 to 103 atoms): 678 to 1,266 s each on 16 vCPUs (AMD EPYC, Intel Xeon).", "r²SCAN response to a field in VASP, 4 runs (100 to 103 atoms): 1,302 to 4,311 s each on 16 vCPUs (AMD EPYC, Intel Xeon).", "r²SCAN+rVV10 force constants in VASP, 4 runs (100 to 103 atoms): 511 to 1,373 s each on 16 vCPUs (AMD EPYC, Intel Xeon).", "r²SCAN+rVV10 elastic constants in VASP, 5 runs (100 to 103 atoms): 1,520 to 2,696 s each on 16 vCPUs (AMD EPYC, Intel Xeon).", "HSE06 levels in VASP, 4 runs (100 to 103 atoms): 309 to 557 s each on 16 vCPUs (AMD EPYC, Intel Xeon).", "r²SCAN optical spectrum in VASP, 4 runs (100 to 103 atoms): 574 to 1,012 s each on 16 vCPUs (Intel Xeon).", "r²SCAN+rVV10 elastic constants in VASP, with no result: 1,485 s on 16 vCPUs (AMD EPYC)."]}